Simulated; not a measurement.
{"formula": "Pb2CdO2Cl2", "space_group": "C2/m", "property": "lattice thermal conductivity", "of": {"temperature_K": 600}, "method": {"name": "the phonons' Boltzmann equation with three-phonon, four-phonon and isotope scattering, and wave-like tunnelling between branches, on forces from r²SCAN+rVV10", "program": "The DFT code, phono3py 4.13 and FourPhonon 1.3, with our own scripts for the force constants", "known_error": "In our tests near 300 K, some in PBEsol, crystals that were too anharmonic for this method or had imaginary modes came out at 0.3 to 4 times the measured value."}, "notes": ["The crystal is taken as perfectly ordered, and any mixing of its elements on one kind of site, as in a solid solution, would usually lower the conductivity, and greatly if their masses differ widely.", "Wavevectors q are in the reciprocal axes of the conventional cell.", "The vibrations are calculated without spin–orbit coupling, which can shift them with such heavy atoms.", "The remaining notes are on the crystal's structure and ground state.", "The gap in r²SCAN+rVV10 is typically 20 to 30% too narrow, by our tests.", "With spin–orbit coupling a gap in r²SCAN+rVV10 is usually too narrow, so it needn't be nearer the real one than the gap without."], "caution": "Some of these results are doubtful; see the notes after them.", "structure": {"cell": {"a": 12.288, "b": 3.807, "c": 7.677, "beta": 123.52}, "sites": [["Pb", "4i", 0.183, 0, 0.7587], ["Cd", "2a", 0, 0, 0], ["O", "4i", 0.1947, 0, 0.0688], ["Cl", "4i", 0.432, 0, 0.7014]], "relaxed_in": "r²SCAN+rVV10", "starting_structure": "a calculated one from the Materials Project"}, "values": {"conductivity_W_per_m_K": null}, "ground_state": {"method": "r²SCAN+rVV10", "program": "dft", "energy_above_hull_meV_per_atom": 0, "magnetic_order": "none"}, "notes_on_the_results": {"notes": ["The conductivity isn't settled, since at 600 K the calculated widths of its phonons are on average 10.5% of their frequencies, and we trust this perturbation theory only up to 8%. Without four-phonon scattering, whose calculated rates are unsure once they are so high, the mean width would be 5.6%. The fitted force constants give no imaginary phonon.", "The solution itself came to 1.00 W/(m K), as a mean over directions. That and the figures below may be far off, and count as no values. In our tests, crystals that were too anharmonic mostly came out at 0.4 to 0.9 times their measured conductivities, but CuI at 4 times. The force constants were fitted to the forces in 206 randomly displaced supercells, with Born charges found by perturbation theory with r²SCAN.", "By direction, the solution came to 0.97 W/(m K) along a, 1.49 along b and 0.74 along c, and its principal values are 0.51, 0.99 and 1.49. The lowest lies 11° from the normal to a and b. The lowest isn't settled, since much of it is tunnelling between modes, which this method overestimates across weakly bound layers or chains.", "The heat capacity is 1.89 MJ/(m³ K). In displacements as large as classical thermal motion's, the cubic forces are 28% of the harmonic ones. The strongest bonds set that figure, which says little of a loosely held atom. Over all the modes, most of which carry little heat, the phonons' widths are on average 10.5% of their frequencies, and would be 5.6% without four-phonon scattering. Four-phonon collisions make 25% of the scattering of those that carry the heat.", "Half of the heat is carried by phonons below 32 cm⁻¹, and nine tenths below 182, in a spectrum that reaches 519 and whose widest gap runs from 198 to 279. Half is carried by free paths of over 8.9 nm, in modes that hold 1.3% of the heat capacity. Half is carried by phonons that are faster than 1.6 km/s, and half by those that live longer than 5.3 ps. These medians follow whichever modes still carry the heat, so more scattering can raise them.", "By frequency, in steps of 50 cm⁻¹ from zero, the shares of the heat are 69, 15, 4, 2, 0, 1, 4 and 2%, with 4% above 400. By branch, counted from the lowest at each wavevector, the first 6 carry 24, 22, 25, 3, 4 and 3%, and the other 15 together 19%.", "These are the 8 modes with the largest shares of the heat on this mesh of 1,710 wavevectors, each with its number of equivalent wavevectors, its frequency, speed and lifetime, and their joint share: branch 1 at q = (0, 1/19, 1/9), ×4, 9 cm⁻¹, 1.4 km/s, 99 ps, 2.6%; branch 3 at q = (0, 1/19, 0), ×2, 15 cm⁻¹, 3.2 km/s, 38 ps, 2.3%; branch 3 at q = (1/5, 1/19, 0), ×4, 24 cm⁻¹, 3.1 km/s, 14 ps, 1.7%; branch 3 at q = (1/5, 1/19, −1/9), ×4, 25 cm⁻¹, 3.2 km/s, 13 ps, 1.7%; branch 3 at q = (0, 0, 1/9), ×2, 15 cm⁻¹, 2.5 km/s, 30 ps, 1.6%; branch 2 at q = (0, 1/19, 1/9), ×4, 12 cm⁻¹, 1.5 km/s, 48 ps, 1.4%; branch 1 at q = (1/5, 0, 0), ×2, 6 cm⁻¹, 2.2 km/s, 34 ps, 1.3%; branch 3 at q = (1/5, 0, −1/9), ×2, 19 cm⁻¹, 3.4 km/s, 14 ps, 1.3%. The modes nearest Γ also stand for the longer waves that the mesh misses, so their shares, and those of the lowest frequencies, depend on the mesh. The four-phonon rates are sampled at random, so the lifetime and share of a mode that is scattered mostly that way can be far off.", "It would be 36% higher without four-phonon scattering, the same with one isotope of each element, and 2% lower by relaxation times, which treat every collision as resisting the flow. Tunnelling between modes gives 18% of it, or 0.18 W/(m K), which is left out of the shares of the heat above. Our own correction for the longest sound waves, which phono3py's mesh samples poorly, gives 8% of the conductivity. In grains of 100 nm, whose walls scatter every phonon, it is 0.86 W/(m K), or 86% as much. That includes 0.18 W/(m K) of tunnelling, which was calculated again with the walls' scattering added to the modes' widths. Of the heat in those grains, tunnelling aside, half is carried below 38 cm⁻¹ and nine tenths below 309, and the lowest three branches carry 66%. Tunnelling isn't calculated again for the mean values without four-phonon scattering and with one isotope of each element, but is held at 0.18 W/(m K).", "By the fitted force constants, the lowest optical mode at Γ is 60 cm⁻¹, moving the atoms mostly along b, with 60% of its kinetic energy on Cd, 28% on Pb and 11% on Cl; and the lowest mode of the waves that double the cell, at q = (0, 0, 1/2), is 17 cm⁻¹, moving the atoms mostly along a, with 67% of its kinetic energy on Pb and 18% on Cd. Under 40 cm⁻¹ the fit can be off by tens of cm⁻¹, and can hide a weak instability. A mode can be low because its atoms are heavy, so these shares needn't show which atom is held most loosely.", "At 600 K its phonons are strongly damped. Heat then also shifts their frequencies, which is left out, and can change the value by a third or more.", "A separate calculation of its harmonic spectrum, by frozen waves, found no imaginary mode at its own wavevectors."]}, "run_times": {"this_property": ["Drawing of randomly displaced supercells: 1 s on 4 vCPUs (Intel Xeon).", "r²SCAN+rVV10 single point, 150 runs: from 9 s (21 atoms, 2×2×2 k-mesh) to 20 s (28 atoms, 8 k-points) on 4 vCPUs (AMD EPYC), summing to 35 min.", "r²SCAN+rVV10 single point, 60 runs (35 atoms): from 6 s (2×2×2 k-mesh) to 13 s (8 k-points) on 16 vCPUs (AMD EPYC), summing to 9.3 min.", "r²SCAN DFPT permittivity and Born charges with their ground state (7 atoms, 108 k-points, further k-points of its own for the field's response): 12 s on 16 vCPUs (AMD EPYC).", "phono3py and FourPhonon, phonon Boltzmann transport with three-phonon scattering and randomly sampled four-phonon processes, after a fit of force constants to given forces (7 atoms, 1,710 three-phonon q-points): 7.3 min on 16 vCPUs (Intel Xeon).", "Together these used 6.8 vCPU-hours."]}}